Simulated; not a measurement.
{"series": "Mn on Mg's site in MgO, at each charge, as a scatterer of heat", "what_changes": "the charge", "about": "These values are gathered from the members' own records, and the series may have further members that aren't given here. A pair of members is compared in the methods that have both. The methods disagree on it if two put it in opposite orders, each by more than any stated margin, and it's otherwise too close to tell if one is within that margin. Signs are counted likewise. A percentage is null where the mean size is within the margin. Agreement between methods doesn't show that they're right.", "quantities": [{"quantity": "the thermal resistivity that 1e20 defects per cm³ add at 300 K, in m K/kW", "methods_and_checks": ["Each value is from VASP's force constants in that method, our T-matrix for one defect, and phono3py's Boltzmann equation, with our own sum over the three lowest branches. HSE06 and PBEsol take part of their force constants from r²SCAN, so the three aren't independent. Scattering by free carriers is left out, and for dopants that give them the measured added resistivity is typically four times r²SCAN's. For other impurities r²SCAN's is typically off by a factor of 1.6, either way. Both missed our pass mark of 1.5. Defects nearly always lower the conductivity, so the tally of signs says little here."], "members": [{"member": "a charge of +2", "r²SCAN": 4.4, "HSE06": 4.29, "PBEsol": 4.83}, {"member": "a charge of 0", "r²SCAN": 3.68, "HSE06": 3.53, "PBEsol": 3.61}], "agreement": {"all methods": {"on_each_member's_sign": {"agree": 2, "disagree": 0}, "on_each_pair's_order": {"agree": 1, "disagree": 0}}, "HSE06 against r²SCAN": {"on_each_member's_sign": {"agree": 2, "disagree": 0}, "on_each_pair's_order": {"agree": 1, "disagree": 0}, "mean_difference": -0.13, "mean_absolute_difference_as_percent_of_the_mean_size": 3.2, "mean_absolute_difference_in_changes_between_members_as_percent_of_their_mean_size": 5.6}, "PBEsol against r²SCAN": {"on_each_member's_sign": {"agree": 2, "disagree": 0}, "on_each_pair's_order": {"agree": 1, "disagree": 0}, "mean_difference": 0.18, "mean_absolute_difference_as_percent_of_the_mean_size": 6.2, "mean_absolute_difference_in_changes_between_members_as_percent_of_their_mean_size": 69.4}}}, {"quantity": "the fall in the conductivity, as a mean over directions, at 300 K with 1e20 defects per cm³, in per cent", "methods_and_checks": ["Each value is from VASP's force constants in that method, our T-matrix for one defect, and phono3py's Boltzmann equation, with our own sum over the three lowest branches. HSE06 and PBEsol take part of their force constants from r²SCAN, so the three aren't independent. Scattering by free carriers is left out, and for dopants that give them the measured added resistivity is typically four times r²SCAN's. For other impurities r²SCAN's is typically off by a factor of 1.6, either way. Both missed our pass mark of 1.5. Defects nearly always lower the conductivity, so the tally of signs says little here."], "members": [{"member": "a charge of +2", "r²SCAN": 18.1, "HSE06": 18.0, "PBEsol": 19.6}, {"member": "a charge of 0", "r²SCAN": 15.6, "HSE06": 15.3, "PBEsol": 15.4}], "agreement": {"margin": 1.0, "all methods": {"on_each_member's_sign": {"agree": 2, "disagree": 0}, "on_each_pair's_order": {"agree": 1, "disagree": 0}}, "HSE06 against r²SCAN": {"on_each_member's_sign": {"agree": 2, "disagree": 0}, "on_each_pair's_order": {"agree": 1, "disagree": 0}, "mean_difference": -0.2, "mean_absolute_difference_as_percent_of_the_mean_size": 1.2, "mean_absolute_difference_in_changes_between_members_as_percent_of_their_mean_size": 8.0}, "PBEsol against r²SCAN": {"on_each_member's_sign": {"agree": 2, "disagree": 0}, "on_each_pair's_order": {"agree": 1, "disagree": 0}, "mean_difference": 0.65, "mean_absolute_difference_as_percent_of_the_mean_size": 5.0, "mean_absolute_difference_in_changes_between_members_as_percent_of_their_mean_size": 68.0}}}, {"quantity": "the guest's mean stiffness against being moved alone, as a change in per cent from that of the atom that it replaces", "methods_and_checks": ["Each value is from VASP's force constants in that method, our T-matrix for one defect, and phono3py's Boltzmann equation, with our own sum over the three lowest branches. HSE06 and PBEsol take part of their force constants from r²SCAN, so the three aren't independent. Scattering by free carriers is left out, and for dopants that give them the measured added resistivity is typically four times r²SCAN's. For other impurities r²SCAN's is typically off by a factor of 1.6, either way. Both missed our pass mark of 1.5."], "members": [{"member": "a charge of +2", "r²SCAN": 133.0, "HSE06": 135.0, "PBEsol": 119.0}, {"member": "a charge of 0", "r²SCAN": -2.0, "HSE06": -2.0, "PBEsol": -15.0}], "agreement": {"margin": 2.0, "all methods": {"on_each_member's_sign": {"agree": 1, "disagree": 0, "too_close_to_tell": 1}, "on_each_pair's_order": {"agree": 1, "disagree": 0}}, "HSE06 against r²SCAN": {"on_each_member's_sign": {"agree": 1, "disagree": 0, "too_close_to_tell": 1}, "on_each_pair's_order": {"agree": 1, "disagree": 0}, "mean_difference": 1.0, "mean_absolute_difference_as_percent_of_the_mean_size": 1.5, "mean_absolute_difference_in_changes_between_members_as_percent_of_their_mean_size": 1.5}, "PBEsol against r²SCAN": {"on_each_member's_sign": {"agree": 1, "disagree": 0, "too_close_to_tell": 1}, "on_each_pair's_order": {"agree": 1, "disagree": 0}, "mean_difference": -13.5, "mean_absolute_difference_as_percent_of_the_mean_size": 20.0, "mean_absolute_difference_in_changes_between_members_as_percent_of_their_mean_size": 0.7}}}]}